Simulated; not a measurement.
{"formula": "InGaO3", "space_group": "R-3", "property": "shifts of the vibrations at Γ with pressure", "method": {"name": "harmonic modes at Γ, from force constants by perturbation theory in r²SCAN, in cells with 2% less and more volume, with the shape and atoms relaxed", "program": "The DFT code, with our own scripts for the modes and their slopes", "known_error": "In our tests on 14 insulators without moments, half of 62 measured slopes, all under 10 cm⁻¹ per GPa, were met within 0.4, and nine in ten within 1.1."}, "notes": ["A Grüneisen parameter is −d ln ν/d ln V, and a slope is that times the frequency over the bulk modulus, both at zero pressure and 0 K.", "In our tests, two codes' Grüneisen parameters differed by up to 0.15 for lines above 170 cm⁻¹, and mostly by up to 0.4 for those from 90 to 150, and none under 90 was compared. For a line near 90 cm⁻¹ that pressure softens fast, they were −5.9 and −4.4.", "Polar modes are taken at their transverse frequencies.", "The remaining notes are on the crystal's structure and ground state.", "The gap of an oxide of Zn, Cd, In or tetravalent Sn in r²SCAN is often half the real one."], "values": {"highest_mode_slope_cm-1_per_GPa": 5.0, "highest_mode_gruneisen_parameter": 1.53, "least_gruneisen_parameter_of_modes_from_50_cm-1": 0.67, "modes": [{"frequency_cm-1": 137, "symmetry": "Ag", "allowed_in": "Raman", "gruneisen_parameter": 1.7, "slope_cm-1_per_GPa": 1.1, "kinetic_energy_and_motion": "In 81%, Ga 18%"}, {"frequency_cm-1": 194, "symmetry": "Eu", "allowed_in": "infrared", "gruneisen_parameter": 1.7, "slope_cm-1_per_GPa": 1.6, "kinetic_energy_and_motion": "Ga 51%, In 42%"}, {"frequency_cm-1": 194, "symmetry": "Eg", "allowed_in": "Raman", "gruneisen_parameter": 1.05, "slope_cm-1_per_GPa": 1.0, "kinetic_energy_and_motion": "In 85%"}, {"frequency_cm-1": 194, "symmetry": "Ag", "allowed_in": "Raman", "gruneisen_parameter": 1.41, "slope_cm-1_per_GPa": 1.4, "kinetic_energy_and_motion": "Ga 82%, In 17%"}, {"frequency_cm-1": 241, "symmetry": "Au", "allowed_in": "infrared", "gruneisen_parameter": 1.33, "slope_cm-1_per_GPa": 1.6, "kinetic_energy_and_motion": "O 55%, In 39%"}, {"frequency_cm-1": 262, "symmetry": "Eg", "allowed_in": "Raman", "gruneisen_parameter": 1.56, "slope_cm-1_per_GPa": 2.0, "kinetic_energy_and_motion": "Ga 77%"}, {"frequency_cm-1": 298, "symmetry": "Eg", "allowed_in": "Raman", "gruneisen_parameter": 0.67, "slope_cm-1_per_GPa": 1.0, "kinetic_energy_and_motion": "O 97%"}, {"frequency_cm-1": 307, "symmetry": "Eu", "allowed_in": "infrared", "gruneisen_parameter": 1.59, "slope_cm-1_per_GPa": 2.4, "kinetic_energy_and_motion": "O 87%; stretches Ga–O"}, {"frequency_cm-1": 313, "symmetry": "Au", "allowed_in": "infrared", "gruneisen_parameter": 1.17, "slope_cm-1_per_GPa": 1.8, "kinetic_energy_and_motion": "Ga 63%, O 27%; stretches Ga–O"}, {"frequency_cm-1": 389, "symmetry": "Eg", "allowed_in": "Raman", "gruneisen_parameter": 2.17, "slope_cm-1_per_GPa": 4.2, "kinetic_energy_and_motion": "O 89%; stretches Ga–O"}, {"frequency_cm-1": 421, "symmetry": "Ag", "allowed_in": "Raman", "gruneisen_parameter": 0.94, "slope_cm-1_per_GPa": 2.0, "kinetic_energy_and_motion": "O 99%"}, {"frequency_cm-1": 435, "symmetry": "Eu", "allowed_in": "infrared", "gruneisen_parameter": 2.3, "slope_cm-1_per_GPa": 5.0, "kinetic_energy_and_motion": "O 89%; stretches Ga–O"}, {"frequency_cm-1": 505, "symmetry": "Au", "allowed_in": "infrared", "gruneisen_parameter": 1.9, "slope_cm-1_per_GPa": 4.8, "kinetic_energy_and_motion": "O 98%"}, {"frequency_cm-1": 522, "symmetry": "Eu", "allowed_in": "infrared", "gruneisen_parameter": 1.59, "slope_cm-1_per_GPa": 4.2, "kinetic_energy_and_motion": "O 97%"}, {"frequency_cm-1": 529, "symmetry": "Ag", "allowed_in": "Raman", "gruneisen_parameter": 1.55, "slope_cm-1_per_GPa": 4.1, "kinetic_energy_and_motion": "O 99%; stretches Ga–O"}, {"frequency_cm-1": 586, "symmetry": "Au", "allowed_in": "infrared", "gruneisen_parameter": 1.43, "slope_cm-1_per_GPa": 4.2, "kinetic_energy_and_motion": "O 100%; stretches Ga–O"}, {"frequency_cm-1": 638, "symmetry": "Eg", "allowed_in": "Raman", "gruneisen_parameter": 1.64, "slope_cm-1_per_GPa": 5.2, "kinetic_energy_and_motion": "O 98%; stretches Ga–O"}, {"frequency_cm-1": 660, "symmetry": "Ag", "allowed_in": "Raman", "gruneisen_parameter": 1.53, "slope_cm-1_per_GPa": 5.0, "kinetic_energy_and_motion": "O 100%; stretches Ga–O"}], "bulk_modulus_GPa": 200, "percent_change_of_axes_for_1_percent_of_volume": {"a": 0.29, "c": 0.43}}, "structure": {"cell": {"a": 5.226, "c": 14.113}, "sites": [["In", "6c", 0, 0, 0.1382], ["Ga", "6c", 0, 0, 0.3504], ["O", "18f", 0.0223, 0.3797, 0.9216]], "relaxed_in": "r²SCAN", "starting_structure": "a calculated one from the Alexandria database"}, "ground_state": {"method": "r²SCAN", "program": "dft", "energy_above_hull_meV_per_atom": 44, "magnetic_order": "none"}, "notes_on_the_results": {"notes": ["A separate calculation of its harmonic spectrum, by frozen waves, found no imaginary mode at its own wavevectors.", "The remaining notes are on the crystal's structure and ground state.", "The crystal lies 44 meV per atom above another structure of this formula, a measured one (COD 4031807) in space group P6_3/mmc."]}, "run_times": {"this_property": ["r²SCAN relaxation in a fixed cell, 5 runs (10 atoms, 7×7×7 k-mesh): from 5 s (2 steps) to 8 s (4 steps) on 16 vCPUs (AMD EPYC), summing to 30 s.", "r²SCAN DFPT Γ-point phonons with their ground state, 3 runs (10 atoms, 5×5×5 k-mesh): 12 to 14 s each on 16 vCPUs (AMD EPYC), summing to 40 s.", "Together these used 19 vCPU-minutes."]}}